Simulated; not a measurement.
{"formula": "SrAsH", "space_group": "R3m", "property": "band gap", "method": {"name": "HSE06, without phonons or spin–orbit coupling, but for the values that name the coupling", "program": "dft", "known_error": "In our tests on 150 semiconductors to which it gave 1 to 4 eV, HSE06 missed the measured gap by 0.3 eV on average, and was up to about 1 eV too narrow in ionic ones."}, "notes": ["The change that spin–orbit coupling makes to the gap is from HSE06 made self-consistent with it.", "In our tests on 16 gaps under 4 eV, HSE06 with the coupling was 0.2 eV narrower than measured on average, and it can be 1 eV narrower in an ionic crystal.", "Coordinates of k are in the reciprocal axes of the conventional cell."], "values": {"band_gap_eV": 1.33, "gap_type": "indirect", "valence_top_at": "Γ", "conduction_bottom_at": "zone-boundary point k = (0, 0.5, 1)", "least_direct_gap_eV": 2.43, "least_direct_gap_at": "zone-boundary point k = (0, 0.5, 1)", "band_gap_with_spin_orbit_eV": 1.22, "least_direct_gap_with_spin_orbit_eV": 2.35}, "structure": {"cell": {"a": 4.764, "c": 10.241}, "sites": [["Sr", "3a", 0, 0, 0], ["As", "3a", 0, 0, 0.4996], ["H", "3a", 0, 0, 0.6498]], "relaxed_in": "r²SCAN", "starting_structure": "a calculated one from the Alexandria database"}, "ground_state": {"method": "r²SCAN", "program": "dft", "energy_above_hull_meV_per_atom": 0, "band_gap_eV": 1.01, "magnetic_order": "none"}, "run_times": {"this_property": ["HSE06 single point (3 atoms, 6×6×6 k-mesh): 4 s on 16 vCPUs (AMD EPYC).", "r²SCAN+SOC single point with band energies (3 atoms, 80 k-points, with a search for the band edges over many further k-points): 7 s on 4 vCPUs (AMD EPYC).", "HSE06+SOC single point (3 atoms, 6×6×6 k-mesh): 34 s on 16 vCPUs (Intel Xeon).", "Together these used 11 vCPU-minutes."]}}